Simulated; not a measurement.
{"formula": "Na2NpO2F4", "space_group": "C2/m", "property": "effective masses", "method": {"name": "r²SCAN without spin–orbit coupling or phonons, as the bare bands' conductivity masses, averaged over each edge's carriers at 300 K", "program": "The DFT code and BoltzTraP2 26.3.1"}, "notes": ["A carrier's mass is the harmonic mean over directions.", "The distance to the next band is the least at one k-point, among the states within 0.1 eV of the edge.", "The masses are averaged over magnetic domains.", "The moments are held in their order, which a real crystal may have lost at 300 K. Another order, even of nearly the same energy, can halve or double a heavy mass.", "Values are capped at 50 mₑ. A heavier mass is only rough, and the interpolation's noise can make it far too light.", "In reality an actinide's 5f bands are much changed by spin–orbit coupling and by correlation, which are left out, so the figures for any edge that is made of them are only a rough guide.", "The remaining notes are on the crystal's structure and ground state.", "A partly filled 5f shell has several states in r²SCAN, and a calculation can end in one that is up to 0.1 eV per atom above the lowest, with another gap and another ranking of the magnetic orders.", "The ground state's moments on neptunium are the spins alone, without the orbital moments that spin–orbit coupling brings. The real moments on neptunium, and their order, may be quite different, or they may vanish.", "r²SCAN puts the filled 5f levels of neptunium too high and the empty ones too low, so the real gap may be much wider than r²SCAN's, as it was by 1.5 to 2 eV in our tests of three dioxides.", "With spin–orbit coupling a gap in r²SCAN is usually too narrow, so it needn't be nearer the real one than the gap without.", "r²SCAN can choose the wrong magnetic order, or give one to a crystal that really has none."], "caution": "Some of these results are doubtful; see the notes after them.", "structure": {"cell": {"a": 10.192, "b": 6.2, "c": 4.162, "beta": 106.61}, "sites": [["Na", "4i", 0.3778, 0, 0.6364], ["Np", "2a", 0, 0, 0], ["O", "4i", 0.1415, 0, 0.371], ["F", "8j", 0.0903, 0.2851, 0.8311]], "relaxed_in": "r²SCAN", "starting_structure": "a calculated one from the Alexandria database"}, "values": {"electron_mass_mₑ": "over 50", "electron_masses_by_direction_mₑ": {"along b": "over 50", "at 2° from c": "over 50", "at 2° from the normal to the bc plane": "over 50"}, "electron_density_of_states_mass_mₑ": 39, "effective_density_of_conduction_states_at_300_K_per_cm3": 6.1e+21, "distance_to_the_next_conduction_band_of_its_spin_eV": 0.27, "hole_mass_mₑ": "over 50", "hole_masses_by_direction_mₑ": {"at 3° from a": "over 50", "along b": "over 50", "at 3° from the normal to the ab plane": "over 50"}, "hole_density_of_states_mass_mₑ": 40, "effective_density_of_valence_states_at_300_K_per_cm3": 6.2e+21, "distance_to_the_next_valence_band_of_its_spin_eV": 1.13}, "ground_state": {"method": "r²SCAN", "program": "dft", "energy_above_hull_meV_per_atom": 28, "magnetic_order": "antiferromagnetic", "kind_of_order_is_decided_in_this_method": false}, "notes_on_the_results": {"notes": ["Electrons: 430 mₑ along b, 2700 at 2° from c and 24000 at 2° from the normal to the bc plane, with a harmonic mean of 1100. Their density-of-states mass, with all bands and valleys, is 39.0 mₑ. At the edge's own wavevector, the next band of its spin lies 0.27 eV higher. Among the states within 0.1 eV of the edge, that vertical distance is no smaller.", "Holes: 1000 mₑ at 3° from a, 2600 along b and 4700 at 3° from the normal to the ab plane, with a harmonic mean of 1900. Their density-of-states mass, with all bands and valleys, is 39.6 mₑ. At the edge's own wavevector, the next band of its spin lies 1.18 eV lower. Among the states within 0.1 eV of the edge, that vertical distance falls to about 1.13 eV.", "The gap of these bands, 1.56 eV, is well under HSE06's, 4.11, so their edges may be other states than the real ones, or have other shapes.", "The magnetic cell is twice as large as the crystal's primitive cell. That folds the bands, so the next band can be the same one, brought from another wavevector.", "The remaining notes are on the crystal's structure and ground state.", "The magnetic order is undecided, since the lowest states are too close to rank with confidence.", "The gap depends on the order: in r²SCAN and on the same k-points, another state, with a net moment of 1.0 μB per formula unit, has a gap that is 0.10 eV narrower."], "on_the_method": {"known_error": "We have no test on magnets or on bands as narrow as its electrons' and holes', whose masses depend strongly on the functional, and whose real carriers often hop as small polarons."}}, "run_times": {"this_property": ["r²SCAN single point with band energies, 4 runs (18 atoms, 162 k-points, spin-polarised): from 49 s to 1.8 min (both of those: bands at 320 k-points) on 16 vCPUs, summing to 4.5 min.", "BoltzTraP2, band interpolation and Boltzmann transport (18 atoms, 12 bands, 106 irreducible k-points): 4 s on 4 vCPUs (AMD EPYC).", "Together these used 73 vCPU-minutes."]}}